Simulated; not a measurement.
{"formula": "SrTi2O5", "space_group": "C2", "property": "quasiparticle band gap", "method": {"name": "G₀W₀ from r²SCAN with the DFT code's correction for the incomplete basis, without phonons or spin–orbit coupling, but for the values that name the coupling", "program": "The DFT code, with the basis correction from", "known_error": "In our tests on 28 compounds of Ti, V or Cr, G₀W₀ from r²SCAN with the basis correction and the self-energy's diagonal alone missed 9 measured band gaps by 0.3 eV on average (by 6% in the median) and by 0.9 at worst, and was too wide in 7 and too narrow in 2. It lay from 0.27 eV below to 2.61 eV above the 19 measured optical gaps, which excitons can lower, and differed from them by 32% in the median. Spin–orbit coupling was included in 24 of those tests."}, "notes": ["For the gap with spin–orbit coupling, each band edge is moved as the coupling moves it in r²SCAN.", "Excitons absorb light below this gap: by some tens of meV in a covalent semiconductor, by up to several tenths of an eV in an oxide, and by 1 to 4 eV where molecular ions or separate groups, such as NO₂⁻ or VO₄³⁻, hold them.", "Coordinates of k are in the reciprocal axes of the conventional cell."], "structure": {"cell": {"a": 16.694, "b": 3.867, "c": 9.293, "beta": 102.14}, "sites": [["Sr", "2a", 0, 0, 0], ["Sr", "4c", 0.1409, 0.0014, 0.5013], ["Ti", "4c", 0.0384, 0.5237, 0.7088], ["Ti", "4c", 0.162, 0.4955, 0.1957], ["Ti", "4c", 0.2068, 0.4926, 0.8715], ["O", "2b", 0, 0.4898, 0.5], ["O", "4c", 0.0356, 0.9899, 0.7093], ["O", "4c", 0.0512, 0.4913, 0.1911], ["O", "4c", 0.1095, 0.4956, 0.9291], ["O", "4c", 0.154, 0.4966, 0.6804], ["O", "4c", 0.1725, 0.9949, 0.1638], ["O", "4c", 0.202, 0.498, 0.3851], ["O", "4c", 0.2356, 0.9942, 0.8964]], "relaxed_in": "r²SCAN", "starting_structure": "a guess, made by putting other elements into another crystal's structure, and relaxing or resizing it with learned potentials"}, "values": {"band_gap_eV": 3.81, "gap_type": "indirect", "valence_top_at": "zone-boundary point k = (0.5, 0.5, −0.5)", "conduction_bottom_at": "zone-boundary point k = (1, 0, −0.5)", "least_direct_gap_eV": 4.48, "least_direct_gap_at": "zone-boundary point k = (1, 0, −0.5)", "numerical_error_eV": 0.25, "quasiparticle_weight_at_valence_top": 0.74, "quasiparticle_weight_at_conduction_bottom": 0.76, "gap_between_the_same_states_in_r²SCAN_eV": 2.45, "gap_between_the_same_states_with_bare_exchange_eV": 14.4, "band_gap_with_spin_orbit_eV": 3.81, "least_direct_gap_with_spin_orbit_eV": 4.48}, "ground_state": {"method": "r²SCAN", "program": "dft", "energy_above_hull_meV_per_atom": 11, "band_gap_eV": 2.45, "magnetic_order": "none"}, "notes_on_the_results": {"notes": ["On 24 k-points, with the screening and the empty bands cut off at 100 eV, G₀W₀'s gap is an unconverged 3.87 eV between the final edge states. Extrapolating the mesh, from 10 and 24 points, changes that by −0.01 eV. The DFT code's own correction for the incomplete basis, taken from two further runs on that finer mesh, one without it and one with it and with the program's own choice of bands and screening cutoff, changes it by −0.05 eV. The numerical error is about ±0.25 eV, mostly from the basis. The basis's share of that error isn't measured for this crystal, but is taken as 40% of the correction, and at least 0.25 eV.", "The compact d levels of Ti converge very slowly with the basis in GW, so where they form a band edge, the gap rests on the DFT code's correction for that basis, and may be off by a few tenths of an eV. Its accuracy isn't established for Ti, where the error may be larger.", "Spin–orbit coupling changes r²SCAN's gap by under 0.02 eV.", "As is usual, this G₀W₀ takes only the self-energy's diagonal, and linearises the quasiparticle equation. The weights Z are from the runs without the basis correction.", "The DFT code gives the quasiparticle levels and their correction for the basis, and our own scripts extrapolate them in k-points and interpolate them onto a denser mesh of k-points."]}, "run_times": {"this_property": ["G₀W₀@r²SCAN quasiparticle energies with their ground state (24 atoms, 10 k-points, 762 bands, 100 eV screening cutoff): 2.8 min on 4 vCPUs (Intel Xeon).", "G₀W₀@r²SCAN quasiparticle energies with their ground state (24 atoms, 24 k-points, 762 bands, 100 eV screening cutoff): 76 s on 16 vCPUs (AMD EPYC).", "r²SCAN single point with band energies (24 atoms, 36 k-points, bands at 10 k-points): 22 s on 4 vCPUs (Intel Xeon).", "G₀W₀@r²SCAN quasiparticle energies without the basis correction, with their ground state (24 atoms, 24 k-points, 762 bands, 100 eV screening cutoff): 8.7 min on 4 vCPUs (Intel Xeon).", "G₀W₀@r²SCAN quasiparticle energies with the basis correction, with their ground state (24 atoms, 24 k-points, 537 bands, 100 eV screening cutoff): 11 min on 4 vCPUs (Intel Xeon).", "r²SCAN+SOC single point with band energies (24 atoms, 36 k-points, with a search for the band edges over many further k-points): 31 s on 16 vCPUs (AMD EPYC).", "Together these used 2.0 vCPU-hours."]}}